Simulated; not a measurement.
{"formula": "La3Ir2B2N3", "space_group": "I4/mmm", "property": "plasma frequency and Fermi velocity", "method": {"name": "r²SCAN", "program": "The DFT code and BoltzTraP2 26.3.1", "known_error": "In our tests on 28 metals, its plasma frequencies missed the measured ones by 13% in the median and were mostly too high, most of all in the magnets Fe and FeSn, at 1.7 and 2.6 times the measured."}, "notes": ["BoltzTraP2 interpolated the bands from 975 irreducible k-points. The sums over the Fermi surface are at 300 K, without spin–orbit coupling. The plasma frequency is Drude's, unscreened. All electrons are taken to have one mean free path λ, which isn't calculated. Correlations that make electrons heavier are left out."], "values": {"plasma_frequency_eV": 3.14, "rms_fermi_velocity_1e5_m_per_s": 4.82, "resistivity_times_mean_free_path_1e-16_ohm_m2": 25.3, "lowest_plasma_frequency_eV": 2.42, "highest_plasma_frequency_eV": 3.45, "resistivity_times_mean_free_path_along_best_axis_1e-16_ohm_m2": 20.4, "resistivity_times_mean_free_path_along_worst_axis_1e-16_ohm_m2": 49.1}, "structure": {"cell": {"a": 3.851, "c": 20.398}, "sites": [["La", "2a", 0, 0, 0], ["La", "4e", 0, 0, 0.374], ["Ir", "4d", 0, 0.5, 0.25], ["B", "4e", 0, 0, 0.1959], ["N", "2b", 0, 0, 0.5], ["N", "4e", 0, 0, 0.1229]], "relaxed_in": "r²SCAN", "starting_structure": "a calculated one from the Alexandria database"}, "ground_state": {"method": "r²SCAN", "program": "dft", "energy_above_hull_meV_per_atom": 0, "magnetic_order": "none"}, "notes_on_the_results": {"notes": ["The plasma frequency is 3.45 eV in the ab plane and 2.42 along c, with a root mean square of 3.14. On their own k-mesh, these sums have 0.25 states per eV and atom at the Fermi level.", "The resistivity times λ is 20.4 × 10⁻¹⁶ Ω m² in the ab plane and 49.1 along c, with a harmonic mean of 25.3."]}, "run_times": {"this_property": ["r²SCAN single point with band energies (10 atoms, 288 k-points, bands at 65 k-points): 17 s on 4 vCPUs (AMD EPYC).", "r²SCAN single point with band energies, 6 runs (10 atoms, 288 k-points): from 13 s (bands at 157 k-points) to 25 s (bands at 975 k-points) on 16 vCPUs (AMD EPYC), summing to 94 s.", "BoltzTraP2, band interpolation and Boltzmann transport, 4 runs (10 atoms, 6 bands): from 4 s (65 irreducible k-points) to 9 s (975 irreducible k-points) on 4 vCPUs, summing to 21 s.", "Together these used 28 vCPU-minutes."]}}